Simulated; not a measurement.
{"formula": "BaMn2(PO4)2", "space_group": "I4_1/acd", "property": "effective masses", "method": {"name": "r²SCAN+U without spin–orbit coupling or phonons, as the bare bands' conductivity masses, averaged over each edge's carriers at 300 K", "program": "The DFT code and BoltzTraP2 26.3.1"}, "notes": ["A carrier's mass is the harmonic mean over directions.", "The distance to the next band is the least at one k-point, among the states within 0.1 eV of the edge.", "The moments are held in their order, which a real crystal may have lost at 300 K. Another order, even of nearly the same energy, can halve or double a heavy mass.", "These masses can depend strongly on the U, and with the same U two codes differed by a quarter in one of our tests. Real carriers in such a crystal may hop as small polarons, which are left out.", "The remaining notes are on the crystal's structure and ground state.", "In our tests on oxides of divalent Mn or Ni, the gap in r²SCAN with a U was mostly too narrow, by up to 1.8 eV.", "r²SCAN+U can choose the wrong magnetic order, or give one to a crystal that really has none."], "caution": "Some of these results are doubtful; see the notes after them.", "values": {"electron_mass_mₑ": 0.74, "electron_masses_by_direction_mₑ": {"in the ab plane": 0.77, "along c": 0.7}, "electron_density_of_states_mass_mₑ": 0.69, "effective_density_of_conduction_states_at_300_K_per_cm3": 1.5e+19, "conduction_bottom_at": "Γ", "distance_to_the_next_conduction_band_of_its_spin_eV": 0.3, "hole_mass_mₑ": 3.8, "hole_masses_by_direction_mₑ": {"in the ab plane": 3.0, "along c": 8.9}, "hole_density_of_states_mass_mₑ": 3.7, "effective_density_of_valence_states_at_300_K_per_cm3": 1.8e+20, "valence_top_at": "Γ", "distance_to_the_next_valence_band_of_its_spin_eV": 0.07}, "structure": {"origin_choice": 2, "cell": {"a": 12.261, "c": 8.467}, "sites": [["Ba", "8a", 0, 0.25, 0.375], ["Mn", "16f", 0.1713, 0.4213, 0.125], ["P", "16e", 0.0737, 0, 0.25], ["O", "32g", -0.0002, 0.0819, 0.1625], ["O", "32g", 0.1463, 0.0652, 0.3671]], "relaxed_in": "r²SCAN+U (U = 1.7 eV on Mn)", "starting_structure": "a calculated one from the Open Quantum Materials Database"}, "ground_state": {"method": "r²SCAN+U", "program": "dft", "energy_above_hull_meV_per_atom": 0, "magnetic_order": "antiferromagnetic"}, "notes_on_the_results": {"on_the_method": {"known_error": "We have no test on magnets or on bands as narrow as its holes', whose masses depend strongly on the functional and the U, and whose real carriers often hop as small polarons."}}, "run_times": {"this_property": ["r²SCAN+U single point with band energies, 9 runs (52 atoms, 81 k-points, spin-polarised): from 22 s (bands at 1 k-point) to 2.9 min (bands at 160 k-points) on 16 vCPUs (AMD EPYC), summing to 14 min.", "BoltzTraP2, band interpolation and Boltzmann transport (52 atoms, 26 bands, 325 irreducible k-points): 17 s on 4 vCPUs (AMD EPYC).", "Together these used 3.8 vCPU-hours."]}}